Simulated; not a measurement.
{"material": "amorphous Si₀.₈Ti₀.₂O₂ on Ge", "family": "amorphous insulators on silicon, germanium and other cubic channels", "design": {"channel": "Ge", "host": "Si", "guest": "Ti", "share": 0.2, "nitrogen": 0}, "what": "one periodic stack of amorphous Si₀.₈Ti₀.₂O₂ and Ge(001), with two interfaces", "formula": "Ti9Ge88O106Si36", "method": "A stack is periodic, with two abrupt interfaces on Ge(001), and has no native oxide, interlayer, hydrogen or fixed charge. The insulator has just enough extra anions to take the electrons of the faces' cut bonds. The insulator was melted and quenched between the faces by the learned potential PET-MAD, with every mass set to 25 u, under restraints that keep the channel whole, its back bonds free of anions, the anions apart and the film unpolarised. Then r²SCAN relaxed it for up to about eight steps at one k-point, with the channel's inner planes held, and lined up the two sides by the potentials at their atoms. The insulator's edges are medians over 6 cells of the glass alone, which PET-MAD quenched and r²SCAN relaxed. They are from PBE0 with 1/ε∞ of exact exchange, in one snapshot of PET-MAD's zero-point and 300 K vibrations. The channel's edges are HSE06's at r²SCAN's lattice, with the valence edge raised as spin–orbit coupling raises r²SCAN's. The code is our DFT code, but for the channel's lattice and spin–orbit shift and the glass's ε∞, which are VASP's.", "check_against_measurements": {"summary": "This method failed its check, against internal photoemission from one group on 12 channels and photoemission from seven groups on silicon. Between channels, a change in the insulator's conduction edge over the channel's valence edge was 0.68 eV off (root mean square), where 0.5 was allowed and predicting no change gives 0.70. A change of insulator was 0.69 eV off for electrons, against 0.64, and 0.87 for holes, against 0.92. Without silica, both were about twice as far off as predicting no change. Against internal photoemission, the conduction edges of insulators other than silica lay 0.5 eV too low on silicon, on average, and 0.5 eV too high on germanium. Barriers for holes were 0.7 eV too high on average, and Al₂O₃'s and HfO₂'s on silicon 0.9 to 2.3 eV too high. Nine of the alloy channels weren't compared, SiGe among them. The channel's gap, which the barrier for electrons subtracts, is unchecked, as are the density, the permittivity and the bonds.", "properties": {}}, "caveats": ["The potential feels no long-range field, and it sets where the ions near the interface end up, and so the interface's dipole. Melting eight pairs again in r²SCAN moved their mean barriers by up to 0.7 eV, and the standard errors leave that out.", "A stack has a gap if r²SCAN gives it over 0.3 eV at its one k-point. The others are averaged in, and the mean is unsound if they are the majority.", "By our own rule, a cell is partly crystallised if its cations' strongest Bragg peak is over half a perfect crystal's. Glassy ones have 0.15 to 0.4 of it, and some lie between.", "The hybrid's gaps of these glasses can miss those of real films by about 2 eV either way. Silica's is 9.9 eV against a measured 8.9 (Afanas'ev and Stesmans, 2000)."], "this_stack": {"electron_barrier_ev": 2.825, "hole_barrier_ev": 4.315, "r2scan_gap_at_one_k_point_ev": 0.52}, "mean_of_all_stacks": {"electron_barrier_ev": 2.735, "hole_barrier_ev": 4.405, "percent_with_a_gap": 80.0}, "partly_crystallised": false, "strongest_bragg_peak_of_the_cations": 0.229, "mean_atom_of_the_channel_faces": {"bonds_to_insulator_anions": 2.0, "bonds_to_insulator_cations": 0.0, "bonds_along_the_face": 0.0, "share_with_under_four_bonds": 0.062}, "largest_force_left_ev_angstrom": 0.03, "quench_ps": 13.8, "structure_from_learned_potential": {"lattice_angstrom": [[11.361, 0.0, 0.0], [0.0, 11.361, 0.0], [0.0, 0.0, 32.332]], "sites_fractional": [["Ge", 0.9898, 0.0367, 0.4376], ["Ge", 0.2922, 0.3023, 0.4365], ["Ge", 0.0112, 0.5213, 0.4341], ["Ge", 0.2263, 0.7416, 0.4436], ["Ge", 0.5221, 0.0055, 0.4434], ["Ge", 0.701, 0.237, 0.4548], ["Ge", 0.5013, 0.5037, 0.4318], ["Ge", 0.7083, 0.7066, 0.4434], ["Ge", 0.1293, 0.3791, 0.3935], ["Ge", 0.384, 0.1304, 0.4005], ["Ge", 0.1189, 0.889, 0.4014], ["Ge", 0.3713, 0.6374, 0.3954], ["Ge", 0.6301, 0.3684, 0.3952], ["Ge", 0.851, 0.1473, 0.3973], ["Ge", 0.6258, 0.8676, 0.3978], ["Ge", 0.8627, 0.6271, 0.3957], ["Ge", 0.9998, 0.2493, 0.3525], ["Ge", 0.2521, 0.0059, 0.3554], ["Ge", 0.9972, 0.7561, 0.3543], ["Ge", 0.2513, 0.5067, 0.351], ["Ge", 0.5017, 0.2478, 0.3518], ["Ge", 0.7507, 0.9983, 0.3534], ["Ge", 0.5001, 0.7543, 0.3517], ["Ge", 0.7503, 0.4971, 0.3513], ["Ge", 0.125, 0.125, 0.3075], ["Ge", 0.375, 0.375, 0.3075], ["Ge", 0.125, 0.625, 0.3075], ["Ge", 0.375, 0.875, 0.3075], ["Ge", 0.625, 0.125, 0.3075], ["Ge", 0.875, 0.375, 0.3075], ["Ge", 0.625, 0.625, 0.3075], ["Ge", 0.875, 0.875, 0.3075], ["Ge", 0.0, 0.0, 0.2635], ["Ge", 0.25, 0.25, 0.2635], ["Ge", 0.0, 0.5, 0.2635], ["Ge", 0.25, 0.75, 0.2635], ["Ge", 0.5, 0.0, 0.2635], ["Ge", 0.75, 0.25, 0.2635], ["Ge", 0.5, 0.5, 0.2635], ["Ge", 0.75, 0.75, 0.2635], ["Ge", 0.125, 0.375, 0.2196], ["Ge", 0.375, 0.125, 0.2196], ["Ge", 0.125, 0.875, 0.2196], ["Ge", 0.375, 0.625, 0.2196], ["Ge", 0.625, 0.375, 0.2196], ["Ge", 0.875, 0.125, 0.2196], ["Ge", 0.625, 0.875, 0.2196], ["Ge", 0.875, 0.625, 0.2196], ["Ge", 0.0, 0.25, 0.1757], ["Ge", 0.25, 0.0, 0.1757], ["Ge", 0.0, 0.75, 0.1757], ["Ge", 0.25, 0.5, 0.1757], ["Ge", 0.5, 0.25, 0.1757], ["Ge", 0.75, 0.0, 0.1757], ["Ge", 0.5, 0.75, 0.1757], ["Ge", 0.75, 0.5, 0.1757], ["Ge", 0.125, 0.125, 0.1318], ["Ge", 0.375, 0.375, 0.1318], ["Ge", 0.125, 0.625, 0.1318], ["Ge", 0.375, 0.875, 0.1318], ["Ge", 0.625, 0.125, 0.1318], ["Ge", 0.875, 0.375, 0.1318], ["Ge", 0.625, 0.625, 0.1318], ["Ge", 0.875, 0.875, 0.1318], ["Ge", 0.0034, 0.0004, 0.0915], ["Ge", 0.249, 0.256, 0.0876], ["Ge", 0.0021, 0.4954, 0.0867], ["Ge", 0.2547, 0.7439, 0.0902], ["Ge", 0.5027, 0.0039, 0.0893], ["Ge", 0.7527, 0.2516, 0.0869], ["Ge", 0.5043, 0.4985, 0.0849], ["Ge", 0.7465, 0.752, 0.0856], ["Ge", 0.1251, 0.3709, 0.0401], ["Ge", 0.391, 0.1415, 0.048], ["Ge", 0.1271, 0.8708, 0.0518], ["Ge", 0.3849, 0.639, 0.0429], ["Ge", 0.6285, 0.3685, 0.0397], ["Ge", 0.9006, 0.1385, 0.0476], ["Ge", 0.6261, 0.8933, 0.0424], ["Ge", 0.882, 0.6267, 0.0446], ["Ge", 0.056, 0.201, 0.993], ["Ge", 0.2662, 0.9982, 0.0183], ["Ge", 0.9761, 0.7878, 0.0069], ["Ge", 0.2335, 0.5279, 0.0061], ["Ge", 0.506, 0.242, 0.9915], ["Ge", 0.7802, 0.0133, 0.0064], ["Ge", 0.4733, 0.8039, 0.9988], ["Ge", 0.7533, 0.5067, 0.0019], ["O", 0.6853, 0.6088, 0.9106], ["O", 0.2152, 0.4601, 0.6746], ["Si", 0.8253, 0.2559, 0.777], ["O", 0.1661, 0.0902, 0.9922], ["Si", 0.1807, 0.3569, 0.7067], ["O", 0.5055, 0.004, 0.6461], ["O", 0.4656, 0.9302, 0.4869], ["O", 0.8483, 0.874, 0.0024], ["O", 0.784, 0.206, 0.6646], ["O", 0.9936, 0.9142, 0.621], ["O", 0.4866, 0.5259, 0.9403], ["O", 0.2168, 0.7295, 0.5777], ["Si", 0.991, 0.9254, 0.6709], ["O", 0.6226, 0.6515, 0.7666], ["O", 0.241, 0.8309, 0.7326], ["O", 0.4008, 0.2192, 0.7826], ["O", 0.1097, 0.646, 0.9043], ["O", 0.2407, 0.7842, 0.4965], ["Si", 0.4076, 0.2748, 0.5831], ["O", 0.8012, 0.8122, 0.7962], ["Si", 0.0752, 0.0941, 0.9038], ["O", 0.8378, 0.3761, 0.7493], ["O", 0.805, 0.268, 0.5714], ["O", 0.297, 0.3522, 0.7343], ["O", 0.5853, 0.1882, 0.8772], ["O", 0.6594, 0.0299, 0.7018], ["Si", 0.3983, 0.3597, 0.7684], ["Si", 0.7032, 0.2597, 0.8631], ["O", 0.8762, 0.9966, 0.6865], ["O", 0.3401, 0.4305, 0.8851], ["O", 0.7737, 0.7586, 0.4893], ["Ti", 0.6676, 0.3335, 0.5388], ["O", 0.6245, 0.811, 0.6692], ["O", 0.3877, 0.8403, 0.8724], ["O", 0.408, 0.1337, 0.5865], ["O", 0.1649, 0.4537, 0.6001], ["O", 0.9769, 0.6873, 0.8412], ["Si", 0.9376, 0.6602, 0.6779], ["O", 0.9923, 0.7894, 0.687], ["Ti", 0.3598, 0.7173, 0.6007], ["Si", 0.2924, 0.1262, 0.7722], ["O", 0.3119, 0.3151, 0.5489], ["O", 0.9926, 0.0888, 0.4875], ["O", 0.2654, 0.4736, 0.9569], ["Si", 0.8236, 0.0751, 0.9134], ["O", 0.0679, 0.3965, 0.7339], ["Si", 0.7665, 0.4892, 0.9061], ["O", 0.9505, 0.0165, 0.9017], ["O", 0.2137, 0.2584, 0.4805], ["Si", 0.0355, 0.5363, 0.5233], ["O", 0.1333, 0.6382, 0.9886], ["O", 0.6962, 0.0074, 0.9075], ["O", 0.2951, 0.0929, 0.7234], ["Si", 0.2068, 0.095, 0.6843], ["Si", 0.3932, 0.0225, 0.6166], ["O", 0.9714, 0.3634, 0.633], ["Ti", 0.8214, 0.3178, 0.625], ["O", 0.5975, 0.6037, 0.4601], ["O", 0.2766, 0.0503, 0.6435], ["O", 0.3891, 0.4142, 0.4563], ["Si", 0.2797, 0.4548, 0.63], ["Si", 0.5761, 0.0892, 0.9137], ["O", 0.3735, 0.9247, 0.9838], ["O", 0.4216, 0.3068, 0.9515], ["O", 0.1622, 0.1787, 0.784], ["Si", 0.7072, 0.565, 0.5861], ["O", 0.5983, 0.3125, 0.4892], ["O", 0.4518, 0.0247, 0.9138], ["O", 0.3613, 0.3376, 0.6256], ["O", 0.6169, 0.5759, 0.6932], ["O", 0.6441, 0.091, 0.4608], ["O", 0.5916, 0.1452, 0.9612], ["Si", 0.1363, 0.718, 0.9459], ["O", 0.7581, 0.6096, 0.8264], ["O", 0.3537, 0.4362, 0.8068], ["Ti", 0.9636, 0.8522, 0.8081], ["O", 0.9961, 0.0117, 0.8102], ["Ti", 0.2303, 0.8559, 0.7877], ["Si", 0.9774, 0.9415, 0.5725], ["Si", 0.8913, 0.5709, 0.8343], ["Si", 0.9507, 0.465, 0.7487], ["Si", 0.6634, 0.6762, 0.6615], ["O", 0.6152, 0.6373, 0.6158], ["O", 0.9333, 0.5798, 0.7198], ["O", 0.3635, 0.7698, 0.7976], ["Si", 0.151, 0.773, 0.536], ["O", 0.0556, 0.8153, 0.7701], ["O", 0.2574, 0.7864, 0.9401], ["O", 0.3586, 0.7821, 0.6533], ["O", 0.6665, 0.4911, 0.5458], ["O", 0.8859, 0.5058, 0.879], ["O", 0.9529, 0.4957, 0.4845], ["O", 0.9702, 0.4984, 0.566], ["Si", 0.0504, 0.1445, 0.8133], ["O", 0.4465, 0.7142, 0.5501], ["O", 0.8265, 0.098, 0.9631], ["O", 0.0684, 0.2748, 0.54], ["O", 0.418, 0.6334, 0.7273], ["O", 0.2036, 0.5827, 0.8375], ["O", 0.0225, 0.8004, 0.9551], ["O", 0.7247, 0.2664, 0.8135], ["Si", 0.5829, 0.629, 0.9447], ["Si", 0.4463, 0.7548, 0.838], ["O", 0.477, 0.8968, 0.7199], ["Si", 0.7657, 0.7868, 0.5387], ["O", 0.6418, 0.8547, 0.5478], ["O", 0.4312, 0.6179, 0.8528], ["O", 0.0927, 0.8997, 0.5464], ["Si", 0.7827, 0.0987, 0.6983], ["O", 0.0483, 0.1987, 0.9384], ["O", 0.5147, 0.4328, 0.7513], ["Ti", 0.3723, 0.7793, 0.7088], ["O", 0.1471, 0.8157, 0.8417], ["O", 0.0104, 0.5921, 0.6417], ["O", 0.159, 0.2313, 0.6832], ["O", 0.5863, 0.7788, 0.8311], ["O", 0.8028, 0.1504, 0.7448], ["Si", 0.5425, 0.5698, 0.736], ["O", 0.5435, 0.3051, 0.5729], ["O", 0.0496, 0.6778, 0.5257], ["O", 0.3941, 0.9104, 0.5842], ["O", 0.1914, 0.0106, 0.91], ["O", 0.9516, 0.0807, 0.5689], ["O", 0.1626, 0.4709, 0.5164], ["O", 0.7865, 0.6701, 0.5664], ["O", 0.6885, 0.3898, 0.8833], ["O", 0.3593, 0.5668, 0.6191], ["O", 0.5197, 0.7577, 0.9481], ["O", 0.6438, 0.6159, 0.9904], ["O", 0.9583, 0.5043, 0.7974], ["Ti", 0.9364, 0.1916, 0.5298], ["Si", 0.6922, 0.72, 0.8035], ["O", 0.8088, 0.2526, 0.4955], ["O", 0.7589, 0.4647, 0.6182], ["O", 0.8034, 0.4519, 0.9534], ["Si", 0.5679, 0.9358, 0.6841], ["Si", 0.3815, 0.4327, 0.9324], ["O", 0.0989, 0.0035, 0.6887], ["Si", 0.1182, 0.6828, 0.8564], ["Ti", 0.3262, 0.9204, 0.9152], ["Si", 0.3308, 0.5184, 0.8455], ["O", 0.8673, 0.8767, 0.5515], ["O", 0.8048, 0.6784, 0.6621], ["O", 0.8136, 0.1953, 0.8863], ["O", 0.1197, 0.6291, 0.445], ["Si", 0.0289, 0.4799, 0.6114], ["O", 0.9477, 0.2363, 0.8013], ["O", 0.0911, 0.1644, 0.8609], ["Si", 0.192, 0.3316, 0.5232], ["Ti", 0.4859, 0.8598, 0.5383], ["O", 0.2917, 0.0015, 0.7972]]}, "structure_after_r2scan": {"lattice_angstrom": [[11.361, 0.0, 0.0], [0.0, 11.361, 0.0], [0.0, 0.0, 32.332]], "sites_fractional": [["Ge", 0.9837, 0.0319, 0.4341], ["Ge", 0.2875, 0.3001, 0.4345], ["Ge", 0.0084, 0.5155, 0.431], ["Ge", 0.2186, 0.7368, 0.4412], ["Ge", 0.5168, 0.9996, 0.4407], ["Ge", 0.6957, 0.2293, 0.4503], ["Ge", 0.4931, 0.5039, 0.43], ["Ge", 0.704, 0.7043, 0.4409], ["Ge", 0.1271, 0.3762, 0.3916], ["Ge", 0.3816, 0.1293, 0.4001], ["Ge", 0.117, 0.8855, 0.3996], ["Ge", 0.3661, 0.6385, 0.3944], ["Ge", 0.6237, 0.369, 0.3953], ["Ge", 0.848, 0.1469, 0.3946], ["Ge", 0.621, 0.8642, 0.3961], ["Ge", 0.86, 0.6241, 0.3949], ["Ge", 0.9985, 0.2468, 0.3508], ["Ge", 0.2512, 0.0051, 0.3543], ["Ge", 0.9947, 0.753, 0.3532], ["Ge", 0.2493, 0.5055, 0.3501], ["Ge", 0.5, 0.2465, 0.3511], ["Ge", 0.7485, 0.9954, 0.352], ["Ge", 0.4974, 0.7507, 0.3501], ["Ge", 0.7471, 0.4941, 0.3506], ["Ge", 0.125, 0.125, 0.3075], ["Ge", 0.375, 0.375, 0.3075], ["Ge", 0.125, 0.625, 0.3075], ["Ge", 0.375, 0.875, 0.3075], ["Ge", 0.625, 0.125, 0.3075], ["Ge", 0.875, 0.375, 0.3075], ["Ge", 0.625, 0.625, 0.3075], ["Ge", 0.875, 0.875, 0.3075], ["Ge", 0.0, 0.0, 0.2635], ["Ge", 0.25, 0.25, 0.2635], ["Ge", 0.0, 0.5, 0.2635], ["Ge", 0.25, 0.75, 0.2635], ["Ge", 0.5, 0.0, 0.2635], ["Ge", 0.75, 0.25, 0.2635], ["Ge", 0.5, 0.5, 0.2635], ["Ge", 0.75, 0.75, 0.2635], ["Ge", 0.125, 0.375, 0.2196], ["Ge", 0.375, 0.125, 0.2196], ["Ge", 0.125, 0.875, 0.2196], ["Ge", 0.375, 0.625, 0.2196], ["Ge", 0.625, 0.375, 0.2196], ["Ge", 0.875, 0.125, 0.2196], ["Ge", 0.625, 0.875, 0.2196], ["Ge", 0.875, 0.625, 0.2196], ["Ge", 0.0, 0.25, 0.1757], ["Ge", 0.25, 0.0, 0.1757], ["Ge", 0.0, 0.75, 0.1757], ["Ge", 0.25, 0.5, 0.1757], ["Ge", 0.5, 0.25, 0.1757], ["Ge", 0.75, 0.0, 0.1757], ["Ge", 0.5, 0.75, 0.1757], ["Ge", 0.75, 0.5, 0.1757], ["Ge", 0.125, 0.125, 0.1318], ["Ge", 0.375, 0.375, 0.1318], ["Ge", 0.125, 0.625, 0.1318], ["Ge", 0.375, 0.875, 0.1318], ["Ge", 0.625, 0.125, 0.1318], ["Ge", 0.875, 0.375, 0.1318], ["Ge", 0.625, 0.625, 0.1318], ["Ge", 0.875, 0.875, 0.1318], ["Ge", 0.005, 0.9987, 0.0911], ["Ge", 0.25, 0.2528, 0.0873], ["Ge", 0.0018, 0.4935, 0.0861], ["Ge", 0.2549, 0.7419, 0.0894], ["Ge", 0.5051, 0.0003, 0.0893], ["Ge", 0.755, 0.2488, 0.0865], ["Ge", 0.5044, 0.4967, 0.0847], ["Ge", 0.7465, 0.7499, 0.085], ["Ge", 0.1228, 0.364, 0.0389], ["Ge", 0.3887, 0.133, 0.0478], ["Ge", 0.1246, 0.8666, 0.0503], ["Ge", 0.3822, 0.6328, 0.0412], ["Ge", 0.6267, 0.3617, 0.0388], ["Ge", 0.8988, 0.1308, 0.0458], ["Ge", 0.6222, 0.8865, 0.0405], ["Ge", 0.8804, 0.6224, 0.0428], ["Ge", 0.0541, 0.1904, 0.9904], ["Ge", 0.2639, 0.9922, 0.0164], ["Ge", 0.9742, 0.7836, 0.005], ["Ge", 0.2314, 0.52, 0.0051], ["Ge", 0.503, 0.231, 0.9912], ["Ge", 0.7789, 0.0031, 0.0057], ["Ge", 0.4679, 0.7964, 0.9966], ["Ge", 0.7493, 0.5004, 0.0007], ["O", 0.6784, 0.5961, 0.9082], ["O", 0.2095, 0.4391, 0.6721], ["Si", 0.8113, 0.2355, 0.7743], ["O", 0.1717, 0.0888, 0.9889], ["Si", 0.1683, 0.3376, 0.7041], ["O", 0.4905, 0.9811, 0.6426], ["O", 0.4601, 0.9221, 0.4841], ["O", 0.8444, 0.8645, 0.9969], ["O", 0.7659, 0.1862, 0.6613], ["O", 0.9889, 0.9027, 0.6193], ["O", 0.4821, 0.5169, 0.9398], ["O", 0.2033, 0.7123, 0.5746], ["Si", 0.9794, 0.9082, 0.6692], ["O", 0.6141, 0.6232, 0.7622], ["O", 0.2292, 0.8077, 0.7282], ["O", 0.3884, 0.1981, 0.7797], ["O", 0.0981, 0.6354, 0.9029], ["O", 0.2315, 0.7773, 0.4945], ["Si", 0.3946, 0.2532, 0.5797], ["O", 0.7924, 0.7845, 0.7905], ["Si", 0.066, 0.0763, 0.9015], ["O", 0.8237, 0.3555, 0.7465], ["O", 0.7897, 0.247, 0.568], ["O", 0.2776, 0.3349, 0.7349], ["O", 0.5772, 0.1728, 0.876], ["O", 0.6468, 0.0058, 0.6973], ["Si", 0.3854, 0.3391, 0.7665], ["Si", 0.6946, 0.2443, 0.8618], ["O", 0.8657, 0.9823, 0.6839], ["O", 0.3383, 0.4144, 0.8846], ["O", 0.7695, 0.7562, 0.4869], ["Ti", 0.6533, 0.3138, 0.5346], ["O", 0.6123, 0.7885, 0.6643], ["O", 0.3827, 0.8285, 0.8677], ["O", 0.3943, 0.1121, 0.583], ["O", 0.15, 0.4284, 0.5982], ["O", 0.9687, 0.6645, 0.8379], ["Si", 0.9219, 0.6398, 0.6749], ["O", 0.9735, 0.7707, 0.6835], ["Ti", 0.348, 0.6952, 0.5959], ["Si", 0.2815, 0.104, 0.7691], ["O", 0.2996, 0.2945, 0.5454], ["O", 0.9793, 0.0751, 0.4849], ["O", 0.2618, 0.4637, 0.9559], ["Si", 0.8152, 0.0611, 0.9124], ["O", 0.051, 0.3776, 0.7285], ["Si", 0.7576, 0.475, 0.9045], ["O", 0.9408, 0.0, 0.9005], ["O", 0.2011, 0.2515, 0.4763], ["Si", 0.0262, 0.5236, 0.5206], ["O", 0.13, 0.6282, 0.9868], ["O", 0.6881, 0.993, 0.9067], ["O", 0.2868, 0.0732, 0.7201], ["Si", 0.1953, 0.0746, 0.6818], ["Si", 0.3783, 0.0013, 0.6133], ["O", 0.9535, 0.3433, 0.6287], ["Ti", 0.8038, 0.2972, 0.6214], ["O", 0.5923, 0.603, 0.4577], ["O", 0.2616, 0.0287, 0.6403], ["O", 0.3804, 0.4141, 0.4546], ["Si", 0.2675, 0.4321, 0.6266], ["Si", 0.5682, 0.075, 0.913], ["O", 0.3649, 0.9133, 0.9811], ["O", 0.4196, 0.2976, 0.9516], ["O", 0.1499, 0.1534, 0.7804], ["Si", 0.6903, 0.5448, 0.5807], ["O", 0.5843, 0.2903, 0.4857], ["O", 0.444, 0.0104, 0.9116], ["O", 0.3491, 0.315, 0.6222], ["O", 0.6011, 0.5525, 0.6881], ["O", 0.6464, 0.0795, 0.4542], ["O", 0.5829, 0.1306, 0.9603], ["Si", 0.1339, 0.7064, 0.944], ["O", 0.7482, 0.5864, 0.8231], ["O", 0.35, 0.4169, 0.8059], ["Ti", 0.9524, 0.827, 0.804], ["O", 0.9869, 0.9864, 0.8066], ["Ti", 0.2203, 0.8331, 0.7836], ["Si", 0.9662, 0.9273, 0.5711], ["Si", 0.8817, 0.5489, 0.8315], ["Si", 0.9358, 0.445, 0.7454], ["Si", 0.6489, 0.653, 0.6568], ["O", 0.5991, 0.6164, 0.6109], ["O", 0.9154, 0.5608, 0.7171], ["O", 0.3535, 0.7478, 0.7936], ["Si", 0.1396, 0.7607, 0.5332], ["O", 0.0448, 0.7884, 0.7664], ["O", 0.2584, 0.7672, 0.9361], ["O", 0.3518, 0.7564, 0.6492], ["O", 0.6483, 0.4721, 0.5403], ["O", 0.8767, 0.4867, 0.8766], ["O", 0.9476, 0.4844, 0.4808], ["O", 0.9596, 0.4861, 0.563], ["Si", 0.0384, 0.12, 0.81], ["O", 0.4335, 0.6981, 0.5453], ["O", 0.8184, 0.0889, 0.9616], ["O", 0.0552, 0.2608, 0.5362], ["O", 0.4057, 0.6089, 0.7243], ["O", 0.1945, 0.5591, 0.8371], ["O", 0.0263, 0.7959, 0.9538], ["O", 0.7146, 0.2503, 0.8119], ["Si", 0.5785, 0.6203, 0.9432], ["Si", 0.437, 0.7376, 0.8343], ["O", 0.4654, 0.8711, 0.7161], ["Si", 0.754, 0.7726, 0.5367], ["O", 0.6287, 0.8387, 0.5454], ["O", 0.4212, 0.6027, 0.8507], ["O", 0.0794, 0.8862, 0.544], ["Si", 0.7671, 0.0798, 0.6954], ["O", 0.0418, 0.1828, 0.9356], ["O", 0.5011, 0.4079, 0.7468], ["Ti", 0.3606, 0.754, 0.705], ["O", 0.1397, 0.7927, 0.8375], ["O", 0.9989, 0.5708, 0.6398], ["O", 0.1488, 0.2115, 0.6805], ["O", 0.5769, 0.7571, 0.8253], ["O", 0.782, 0.1318, 0.742], ["Si", 0.5304, 0.5445, 0.7318], ["O", 0.5303, 0.2834, 0.5693], ["O", 0.0397, 0.6654, 0.5211], ["O", 0.3786, 0.8904, 0.5806], ["O", 0.1825, 0.9924, 0.9076], ["O", 0.9376, 0.0654, 0.5659], ["O", 0.1535, 0.458, 0.5151], ["O", 0.77, 0.6495, 0.5612], ["O", 0.6797, 0.3743, 0.8822], ["O", 0.3453, 0.543, 0.6128], ["O", 0.5156, 0.7494, 0.9461], ["O", 0.6418, 0.6102, 0.9884], ["O", 0.9473, 0.4818, 0.7943], ["Ti", 0.9224, 0.1782, 0.5271], ["Si", 0.6823, 0.6943, 0.7988], ["O", 0.7989, 0.2453, 0.4927], ["O", 0.7424, 0.444, 0.6125], ["O", 0.7954, 0.4417, 0.9519], ["Si", 0.5546, 0.9118, 0.68], ["Si", 0.3785, 0.4223, 0.9321], ["O", 0.0884, 0.9827, 0.6882], ["Si", 0.1094, 0.6624, 0.8543], ["Ti", 0.3201, 0.905, 0.9118], ["Si", 0.3245, 0.4992, 0.8446], ["O", 0.8543, 0.858, 0.5536], ["O", 0.7905, 0.6533, 0.657], ["O", 0.806, 0.1794, 0.884], ["O", 0.1248, 0.6146, 0.4416], ["Si", 0.0146, 0.4602, 0.6086], ["O", 0.9354, 0.2105, 0.7969], ["O", 0.0794, 0.1422, 0.8574], ["Si", 0.1797, 0.3176, 0.5202], ["Ti", 0.4734, 0.8451, 0.5348], ["O", 0.2827, 0.9782, 0.7932]]}, "definitions": "The barrier for holes is the channel's valence edge less the insulator's, and that for electrons is the insulator's conduction edge less the channel's. By our own rule, the glass's valence edge passes over one filled level for every 20 anions, which in oxides usually puts it 0.2 to 0.7 eV under the highest, and with nitrogen can put it further. Its conduction edge passes over up to as many empty levels that are spread over fewer than ten atoms.", "run_times": ["r²SCAN and HSE06 on the channel's crystal in our DFT code (8 atoms): 44 s on 16 vCPUs (Intel Xeon).", "melt, quench and vibrations of the glass with PET-MAD, 6 runs (120 atoms): 1,881 to 2,859 s each on 4 vCPUs (AMD EPYC).", "r²SCAN relaxation of the glass in our DFT code, 6 runs (120 atoms): 203 to 392 s each on 16 vCPUs (AMD EPYC).", "levels of the glass in our DFT code, once with HSE06 and twice with dielectric-dependent PBE0, 6 runs (120 atoms): 291 to 526 s each on 16 vCPUs (AMD EPYC, Intel Xeon).", "melt and quench of the insulator on the channel with PET-MAD, 10 runs (239 atoms): 652 to 1,787 s each on 16 vCPUs (AMD EPYC, Intel Xeon).", "r²SCAN relaxation of the stack in our DFT code, 10 runs (239 atoms): 245 to 941 s each on 16 vCPUs (AMD EPYC, Intel Xeon)."]}